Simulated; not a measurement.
{"material": "amorphous SiO₂/largely crystalline HfO₂ with an oxide layer of 75% Li and 25% Pb", "family": "dipole layers between amorphous silica and largely crystalline hafnia", "design": {"dopant": "Li", "codopant": "Pb", "share": 25}, "added_cations_1e14_per_cm2": {"Li": 5.44, "Pb": 1.81}, "method": "Learned potentials made this structure. NEP89 quenched the two films, and PET-MAD relaxed them, and then, with every mass set to 25 u, melted the middle of the stack at 5000 K, held it at 3200 K for 4.5 ps, cooled it to 1400 K in 9 ps and then to 100 K, and relaxed it. r²SCAN at 500 eV (PAW, Γ point, dipole correction) then relaxed it for up to 12 steps, towards 0.12 eV/Å. Atoms tagged 0 stayed where the potentials put them, and those tagged 2 moved as one body. The undoped stacks' and crystalline oxides' values were calculated beforehand in the DFT code, with the same PAW files. A threshold shift is the vacuum step of a blank, which is the same stack with a layer of HfO₂, less this stack's.", "check_against_measurements": "This method missed its check: for six elements, differences between mean shifts were 0.32 V off, where 0.25 was allowed and predicting no change gives 0.44. That supports a large change's direction, and not its size. The other quantities are unchecked. No measured shift was compared for Li. No measured shift was compared for Pb.", "limits": "There is no silicon channel, gate metal or fixed charge, and the layer was put at the interface by hand. The potentials have no explicit long-range electrostatics. PET-MAD's energies favour large dipoles more than r²SCAN's do, so it probably exaggerates differences between layers. The slab's free faces can set its gap. The melt's height is fixed by an assumed volume for each oxide, which the added thickness mostly repeats.", "note": "This is one small glass. Its step scatters from glass to glass by 0.6 to 1.2 V, depending on the layer, so only the mean of many is a prediction. A state's shares are as the DFT code divides it among the atoms, and another division would give other shares.", "zero_of_the_shifts": "The blank only adds HfO₂ to HfO₂, which should shift nothing, yet its vacuum step lies 0.26 ± 0.05 V from that of the stack with no layer, for an unknown cause. So the zero of these shifts is unsure by about that much, and those from the blank were mostly more negative than the measured ones.", "threshold_shift_of_all_cells_V": {"mean": -0.996, "standard_error": 0.079, "cells": 126, "mean_from_the_stack_with_no_layer": -0.726}, "r2SCAN": {"vacuum_step_hafnia_less_silica_eV": -1.59, "slab_gap_eV": 4.064, "highest_filled_state_shares": {"O": 0.85, "Si": 0.01, "Hf": 0.02, "Li": 0.04, "Pb": 0.07}, "lowest_empty_state_shares": {"O": 0.4, "Si": 0.0, "Hf": 0.59, "Li": 0.0, "Pb": 0.01}, "threshold_shift_V": -0.054, "largest_force_left_eV_per_angstrom": 0.053, "dopants": {"Li": {"effective_coordination_number": 2.78, "oxygen_bond_angstrom": 1.935, "share_of_its_oxygens_on_Si": 0.29, "share_of_its_oxygens_on_Hf": 0.79}, "Pb": {"effective_coordination_number": 2.71, "oxygen_bond_angstrom": 2.292, "share_of_its_oxygens_on_Si": 0.5, "share_of_its_oxygens_on_Hf": 0.5}}, "Si_O_Si_bridges": 43, "oxygens_on_one_Si": 10, "O_O_bonds": 0}, "structure_from_the_learned_potentials": {"cell_angstrom": [10.5, 10.5, 28.0], "elements": "O O O O O O Si Si Si O O O Si O Si Si Si Si O O O O O Si O O O Si O O Si O O O Si O O O Si O O Si O O O O O Si Si O Si O O O O O Si O O Si O Si O Si Si Si O O Si O O O O Hf Hf O Hf Hf O O Hf O O O Hf O O O O O O O Hf O Hf O O O O O Hf Hf O O O Hf Hf Hf O Hf O Hf O O O Hf O Hf O O O O O Hf O O O O O Hf O O Hf O Hf O O O Hf O O Hf Hf O Li Pb O O O Pb O Li Li Li O Li Li", "tags": "1100110000001101000110000111010110110110110000010000101110000101010101111222211212222121212221212122212221121111211212122121111222121111111122121111111111111", "positions_angstrom": [[0.111, 5.609, 12.418], [0.447, 9.272, 17.086], [2.245, 6.961, 5.942], [9.739, 0.756, 5.155], [9.239, 10.333, 11.725], [7.303, 10.206, 9.904], [4.377, 3.445, 6.723], [8.325, 4.834, 6.503], [2.793, 5.748, 6.87], [3.972, 4.904, 6.091], [1.731, 2.239, 8.793], [9.006, 8.667, 5.483], [3.992, 10.304, 14.43], [4.235, 9.184, 13.092], [6.05, 4.673, 8.731], [7.728, 0.28, 11.359], [5.438, 9.182, 6.559], [8.047, 7.608, 6.28], [8.058, 1.578, 6.926], [2.898, 2.852, 11.087], [3.681, 7.82, 10.461], [2.16, 9.079, 7.692], [0.265, 2.458, 6.732], [9.608, 6.411, 8.514], [4.755, 3.789, 8.283], [7.038, 3.807, 9.657], [1.094, 9.46, 12.369], [0.332, 10.236, 11.22], [3.973, 8.956, 5.884], [8.368, 4.279, 11.795], [6.451, 1.424, 6.804], [7.547, 1.898, 11.44], [3.328, 4.243, 13.217], [10.213, 9.863, 7.362], [9.816, 4.885, 11.224], [0.366, 3.74, 10.659], [1.187, 9.284, 5.285], [5.601, 6.073, 9.39], [3.886, 4.01, 11.74], [9.506, 5.06, 7.616], [9.47, 5.964, 10.056], [5.556, 5.749, 18.29], [5.422, 9.258, 8.202], [1.712, 4.614, 7.342], [3.032, 2.526, 6.609], [6.487, 8.022, 6.153], [5.645, 2.652, 6.091], [4.02, 6.472, 9.682], [9.346, 2.083, 6.066], [3.34, 6.514, 8.182], [2.411, 8.58, 6.156], [6.914, 4.845, 7.35], [10.17, 7.896, 14.455], [8.411, 7.38, 7.889], [0.464, 9.483, 9.804], [6.63, 10.213, 12.425], [1.477, 2.556, 10.364], [0.404, 7.352, 8.286], [8.251, 6.157, 5.566], [1.647, 2.975, 7.364], [6.047, 0.08, 6.0], [5.014, 10.398, 12.208], [5.942, 1.275, 8.336], [7.071, 3.431, 11.211], [10.173, 9.781, 5.741], [5.815, 10.43, 9.258], [8.738, 3.546, 5.582], [4.826, 0.088, 10.587], [0.667, 8.96, 8.306], [3.577, 5.262, 10.723], [0.831, 1.262, 11.061], [4.333, 0.996, 13.249], [8.875, 5.8, 15.539], [2.097, 4.441, 21.313], [9.094, 4.435, 21.319], [0.345, 0.3, 21.021], [0.35, 7.024, 22.414], [7.45, 8.039, 18.679], [5.82, 9.415, 19.024], [7.348, 5.55, 21.034], [9.171, 0.108, 17.047], [7.348, 0.301, 21.028], [5.6, 5.881, 22.845], [0.33, 3.021, 20.83], [3.846, 1.772, 22.414], [5.571, 6.974, 19.355], [2.095, 0.632, 22.831], [3.302, 3.746, 16.793], [5.594, 3.069, 22.798], [2.059, 9.411, 19.186], [2.105, 8.324, 22.777], [3.864, 8.274, 20.825], [0.341, 1.773, 22.413], [0.072, 3.704, 14.393], [3.855, 7.026, 22.413], [9.296, 6.842, 18.482], [9.101, 8.322, 22.791], [6.964, 6.143, 17.575], [2.101, 5.885, 22.837], [2.089, 3.071, 22.78], [5.6, 9.686, 21.309], [0.29, 8.172, 18.77], [9.097, 0.626, 22.839], [3.85, 0.301, 21.019], [5.605, 8.323, 22.789], [7.443, 2.493, 18.666], [5.477, 0.114, 17.363], [5.6, 4.436, 21.322], [3.798, 9.19, 17.345], [3.767, 2.744, 18.59], [2.148, 4.17, 19.162], [8.838, 5.117, 17.401], [5.592, 0.626, 22.836], [9.225, 1.51, 18.733], [1.587, 6.193, 15.628], [7.344, 1.772, 22.421], [5.54, 1.719, 18.842], [9.096, 9.686, 21.312], [5.283, 10.246, 15.379], [9.103, 5.879, 22.843], [3.854, 3.022, 20.832], [1.918, 6.92, 18.561], [3.852, 5.548, 21.029], [2.153, 0.121, 17.384], [7.31, 0.959, 17.223], [5.506, 4.289, 18.997], [0.568, 1.425, 17.016], [9.088, 3.07, 22.796], [7.342, 3.019, 20.836], [2.098, 9.69, 21.305], [9.095, 9.355, 19.188], [0.347, 5.547, 21.028], [3.73, 7.92, 18.784], [3.816, 1.268, 17.114], [0.379, 2.722, 18.718], [9.038, 4.052, 19.212], [0.309, 4.232, 17.263], [7.88, 8.899, 16.938], [2.162, 5.285, 17.313], [4.159, 6.168, 17.54], [0.344, 8.272, 20.828], [7.353, 7.026, 22.42], [10.492, 5.954, 14.439], [7.354, 8.271, 20.83], [3.799, 3.713, 14.91], [8.585, 2.625, 14.554], [2.124, 1.591, 18.957], [9.27, 0.558, 15.141], [5.54, 3.671, 11.77], [2.537, 7.681, 12.337], [7.703, 3.537, 16.99], [1.416, 3.822, 13.037], [8.553, 7.789, 15.497], [0.827, 2.851, 15.816], [2.559, 10.184, 15.165], [10.039, 9.648, 13.781], [1.2, 8.467, 15.427]]}, "structure_after_r2SCAN": {"cell_angstrom": [10.5, 10.5, 28.0], "elements": "O O O O O O Si Si Si O O O Si O Si Si Si Si O O O O O Si O O O Si O O Si O O O Si O O O Si O O Si O O O O O Si Si O Si O O O O O Si O O Si O Si O Si Si Si O O Si O O O O Hf Hf O Hf Hf O O Hf O O O Hf O O O O O O O Hf O Hf O O O O O Hf Hf O O O Hf Hf Hf O Hf O Hf O O O Hf O Hf O O O O O Hf O O O O O Hf O O Hf O Hf O O O Hf O O Hf Hf O Li Pb O O O Pb O Li Li Li O Li Li", "tags": "1100110000001101000110000111010110110110110000010000101110000101010101111222211212222121212221212122212221121111211212122121111222121111111122121111111111111", "positions_angstrom": [[0.2, 5.513, 12.325], [1.021, 8.871, 17.003], [2.245, 6.961, 5.942], [9.739, 0.756, 5.155], [9.33, 10.358, 11.643], [7.379, 10.192, 9.81], [4.377, 3.445, 6.723], [8.325, 4.834, 6.503], [2.793, 5.748, 6.87], [3.972, 4.904, 6.091], [1.731, 2.239, 8.793], [9.006, 8.667, 5.483], [4.39, 10.066, 14.41], [4.479, 9.049, 13.002], [6.05, 4.673, 8.731], [7.828, 0.261, 11.261], [5.438, 9.182, 6.559], [8.047, 7.608, 6.28], [8.058, 1.578, 6.926], [2.836, 2.923, 11.136], [3.724, 7.855, 10.413], [2.16, 9.079, 7.692], [0.265, 2.458, 6.732], [9.608, 6.411, 8.514], [4.755, 3.789, 8.283], [7.067, 3.805, 9.619], [1.224, 9.462, 12.329], [0.416, 10.251, 11.215], [3.973, 8.956, 5.884], [8.394, 4.253, 11.771], [6.451, 1.424, 6.804], [7.579, 1.867, 11.355], [3.504, 4.139, 13.249], [10.213, 9.863, 7.362], [9.827, 4.853, 11.169], [0.272, 3.707, 10.461], [1.187, 9.284, 5.285], [5.62, 6.082, 9.376], [3.945, 4.029, 11.72], [9.506, 5.06, 7.616], [9.448, 5.985, 10.055], [6.171, 5.351, 18.168], [5.422, 9.258, 8.202], [1.712, 4.614, 7.342], [3.032, 2.526, 6.609], [6.487, 8.022, 6.153], [5.645, 2.652, 6.091], [4.05, 6.494, 9.664], [9.346, 2.083, 6.066], [3.34, 6.514, 8.182], [2.411, 8.58, 6.156], [6.914, 4.845, 7.35], [10.817, 7.518, 14.408], [8.411, 7.38, 7.889], [0.534, 9.52, 9.79], [6.789, 10.13, 12.335], [1.447, 2.586, 10.341], [0.404, 7.352, 8.286], [8.251, 6.157, 5.566], [1.647, 2.975, 7.364], [6.047, 0.08, 6.0], [5.183, 10.318, 12.161], [5.942, 1.275, 8.336], [7.118, 3.405, 11.164], [10.173, 9.781, 5.741], [5.866, 10.422, 9.233], [8.738, 3.546, 5.582], [4.909, 0.085, 10.577], [0.667, 8.96, 8.306], [3.624, 5.296, 10.74], [0.912, 1.288, 11.125], [4.574, 0.865, 13.304], [9.49, 5.435, 15.429], [2.712, 4.032, 21.185], [9.709, 4.025, 21.191], [0.96, -0.11, 20.894], [0.965, 6.615, 22.287], [8.056, 7.629, 18.552], [6.398, 8.999, 18.891], [7.963, 5.141, 20.906], [9.749, -0.281, 16.985], [7.963, -0.108, 20.9], [6.214, 5.471, 22.718], [0.944, 2.612, 20.702], [4.461, 1.362, 22.286], [6.192, 6.556, 19.252], [2.71, 0.222, 22.704], [3.952, 3.374, 16.684], [6.209, 2.66, 22.671], [2.674, 8.996, 19.073], [2.72, 7.915, 22.65], [4.479, 7.864, 20.698], [0.956, 1.363, 22.286], [0.548, 3.303, 14.253], [4.47, 6.617, 22.286], [9.904, 6.436, 18.361], [9.716, 7.912, 22.664], [7.58, 5.726, 17.455], [2.716, 5.475, 22.71], [2.704, 2.662, 22.652], [6.215, 9.277, 21.182], [0.902, 7.747, 18.66], [9.712, 0.217, 22.711], [4.464, -0.108, 20.892], [6.22, 7.913, 22.661], [8.036, 2.103, 18.532], [6.051, -0.274, 17.242], [6.215, 4.026, 21.194], [4.387, 8.791, 17.209], [4.365, 2.35, 18.475], [2.753, 3.775, 19.039], [9.464, 4.724, 17.269], [6.206, 0.217, 22.709], [9.805, 1.107, 18.65], [2.176, 5.82, 15.55], [7.959, 1.363, 22.293], [6.136, 1.316, 18.723], [9.711, 9.276, 21.184], [5.751, 9.953, 15.242], [9.718, 5.47, 22.715], [4.469, 2.613, 20.705], [2.536, 6.522, 18.43], [4.467, 5.139, 20.901], [2.715, -0.267, 17.312], [7.89, 0.564, 17.115], [6.135, 3.886, 18.867], [1.138, 1.038, 16.942], [9.702, 2.66, 22.669], [7.957, 2.61, 20.708], [2.713, 9.281, 21.178], [9.695, 8.942, 19.064], [0.961, 5.138, 20.9], [4.358, 7.528, 18.652], [4.384, 0.873, 17.034], [0.974, 2.327, 18.606], [9.635, 3.653, 19.08], [0.92, 3.828, 17.139], [8.447, 8.501, 16.819], [2.777, 4.888, 17.191], [4.781, 5.783, 17.421], [0.959, 7.862, 20.701], [7.967, 6.617, 22.293], [11.082, 5.554, 14.307], [7.969, 7.861, 20.703], [4.343, 3.499, 14.775], [9.045, 2.23, 14.442], [2.71, 1.203, 18.872], [9.838, 0.235, 15.093], [5.578, 3.64, 11.698], [2.624, 7.659, 12.299], [8.363, 3.118, 16.826], [1.978, 2.939, 13.079], [9.146, 7.387, 15.365], [1.252, 2.447, 15.719], [2.988, 9.873, 15.168], [10.67, 9.356, 13.934], [1.808, 7.888, 15.473]]}, "run_times": ["melt and quench of 2 cells with the learned potential PET-MAD, 64 runs (157 atoms): 3,296 to 5,521 s each on 4 vCPUs (AMD EPYC, Intel Xeon).", "r²SCAN relaxation, 126 runs (157 atoms): 100 to 691 s each on 16 vCPUs (AMD EPYC, Intel Xeon).", "HSE06 single point, 4 runs (157 atoms): 333 to 671 s each on 16 vCPUs (AMD EPYC, Intel Xeon)."]}